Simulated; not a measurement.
{"formula": "ZrSiO4", "space_group": "I4_1/amd", "property": "the elastic constants, and the bulk, shear and Young's moduli", "method": {"name": "small strains, starting from the crystal as relaxed in RPBE", "program": "our DFT code", "run_in": "RPBE", "as_run": ["Our DFT code strained the relaxed crystal, in RPBE."], "in_general": "The cell is strained slightly along each independent direction, its atoms are relaxed, and the elastic constants are read from the stresses, in the ground state's own method and magnetic order. The moduli are Hill's means for a dense polycrystal at 0 K. They say how a perfect crystal gives at first, and nothing of when it yields or breaks. Our DFT code, VASP or ABINIT gives the forces and stresses, and our own scripts fit the constants to them. Outside our DFT code they also relax the atoms, and they correct VASP's stress for its cutoff."}, "notes": ["Our DFT code strained the relaxed crystal, in RPBE."], "structure": {"origin_choice": 2, "cell": {"a": 6.732, "c": 6.053}, "sites": [["Zr", "4a", 0, 0.75, 0.125], ["Si", "4b", 0, 0.25, 0.375], ["O", "16h", 0, 0.0668, 0.1946]], "relaxed_in": "RPBE", "starting_structure": "a measured one from the Crystallography Open Database"}, "values": {"bulk_modulus_in_GPa": 189, "shear_modulus_in_GPa": 92, "Young's_modulus_in_GPa": 237}, "notes_on_the_results": {"notes": ["Elastic constants in GPa (atoms relaxed under strains of about 1%, x along a and y in the plane of a and b): C₁₁ = 337, C₁₂ = 50.8, C₁₃ = 136, C₃₃ = 421, C₄₄ = 94.7, C₆₆ = 47.0.", "A polycrystal, by Hill's mean: bulk modulus 189 GPa, shear modulus 92.0 GPa, Young's modulus 237 GPa, Poisson's ratio 0.29."]}, "run_times": {"this_calculation": ["Our DFT code, RPBE relaxation in a fixed cell for the elastic constants, 4 runs (12 atoms, 5×5×5 k-mesh): from 10 s (4 steps) to 23 s (7 steps) on 4 vCPUs (Intel Xeon), summing to 63 s."]}}